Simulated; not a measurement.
{"material": "amorphous Al₀.₅Hf₀.₅O₁.₂₇N₀.₃₂ on InSb", "family": "amorphous insulators on silicon, germanium and other cubic channels", "design": {"channel": "InSb", "host": "Al", "guest": "Hf", "share": 0.5, "nitrogen": 0.2}, "what": "band alignment of amorphous Al₀.₅Hf₀.₅O₁.₂₇N₀.₃₂ and InSb(001), as the mean of 10 stacks", "method": "A stack is periodic, with two abrupt interfaces on InSb(001), and has no native oxide, interlayer, hydrogen or fixed charge. Both of the channel's faces end in In. The insulator has just enough extra anions to take the electrons of the faces' cut bonds. The insulator was melted and quenched between the faces by the learned potential PET-MAD, with every mass set to 25 u, under restraints that keep the channel whole, its back bonds free of anions, the anions apart and the film unpolarised. Then r²SCAN relaxed it for up to about eight steps at one k-point, with the channel's inner planes held, and lined up the two sides by the potentials at their atoms. The insulator's edges are medians over 6 cells of the glass alone, which PET-MAD quenched and r²SCAN relaxed. They are from PBE0 with 1/ε∞ of exact exchange, in one snapshot of PET-MAD's zero-point and 300 K vibrations. The channel's edges are HSE06's at r²SCAN's lattice, with the valence edge raised as spin–orbit coupling raises r²SCAN's. The code is our DFT code, but for the channel's lattice and spin–orbit shift and the glass's ε∞, which are VASP's. The optical permittivity is from r²SCAN in VASP.", "check_against_measurements": {"summary": "This method failed its check, against internal photoemission from one group on 12 channels and photoemission from seven groups on silicon. Between channels, a change in the insulator's conduction edge over the channel's valence edge was 0.68 eV off (root mean square), where 0.5 was allowed and predicting no change gives 0.70. A change of insulator was 0.69 eV off for electrons, against 0.64, and 0.87 for holes, against 0.92. Without silica, both were about twice as far off as predicting no change. Against internal photoemission, the conduction edges of insulators other than silica lay 0.5 eV too low on silicon, on average, and 0.5 eV too high on germanium. Barriers for holes were 0.7 eV too high on average, and Al₂O₃'s and HfO₂'s on silicon 0.9 to 2.3 eV too high. Nine of the alloy channels weren't compared, SiGe among them. The channel's gap, which the barrier for electrons subtracts, is unchecked, as are the density, the permittivity and the bonds.", "properties": {}}, "caveats": ["The potential feels no long-range field, and it sets where the ions near the interface end up, and so the interface's dipole. Melting eight pairs again in r²SCAN moved their mean barriers by up to 0.7 eV, and the standard errors leave that out.", "A stack has a gap if r²SCAN gives it over 0.3 eV at its one k-point. The others are averaged in, and the mean is unsound if they are the majority.", "By our own rule, a cell is partly crystallised if its cations' strongest Bragg peak is over half a perfect crystal's. Glassy ones have 0.15 to 0.4 of it, and some lie between.", "The hybrid's gaps of these glasses can miss those of real films by about 2 eV either way. Silica's is 9.9 eV against a measured 8.9 (Afanas'ev and Stesmans, 2000)."], "caution": "Some of these results are doubtful; see the notes after them.", "against_photoemission": "This very pair wasn't compared. In the check's Al₂O₃ on InSb, the insulator's conduction edge over the channel's valence edge is 0.12 eV above one group's measured value, and the barrier for holes is 0.94 eV above what follows from that group's gap of the insulator. Nitrogen moves the valence edge, and this design may miss by another amount.", "percent_of_stacks_with_a_gap": 90.0, "channel_gap_ev": 0.017, "values": {"electron_barrier_ev": 2.997, "hole_barrier_ev": 2.497, "insulator_gap_ev": 5.511, "density_g_cm3": 6.585, "optical_permittivity": 3.885}, "standard_errors_of_sampling": {"electron_barrier_ev": 0.111, "hole_barrier_ev": 0.164, "insulator_gap_ev": 0.14, "density_g_cm3": 0.051, "optical_permittivity": 0.02}, "standard_deviation_between_stacks_ev": 0.306, "with_the_glass_edges_from": {"r2scan": {"electron_barrier_ev": 2.439, "hole_barrier_ev": 1.454}, "hse06": {"electron_barrier_ev": 2.721, "hole_barrier_ev": 2.051}, "dielectric_dependent_pbe0_at_rest": {"electron_barrier_ev": 3.102, "hole_barrier_ev": 2.49}}, "partly_crystallised_but_counted_with_the_rest": {"stacks": "0 of 10", "cells_of_the_glass": "0 of 6"}, "definitions": "The barrier for holes is the channel's valence edge less the insulator's, and that for electrons is the insulator's conduction edge less the channel's. By our own rule, the glass's valence edge passes over one filled level for every 20 anions, which in oxides usually puts it 0.2 to 0.7 eV under the highest, and with nitrogen can put it further. Its conduction edge passes over up to as many empty levels that are spread over fewer than ten atoms.", "notes_on_the_results": {"caveats": ["The channel has next to no gap in this calculation, and any that the real one has would lower the barrier for electrons."]}, "run_times": ["r²SCAN and HSE06 on the channel's crystal in our DFT code (8 atoms): 59 s on 16 vCPUs (AMD EPYC).", "melt, quench and vibrations of the glass with PET-MAD, 6 runs (114 atoms): 3,104 to 4,281 s each on 4 vCPUs (AMD EPYC).", "r²SCAN relaxation of the glass in our DFT code, 6 runs (114 atoms): 205 to 747 s each on 16 vCPUs (Intel Xeon).", "levels of the glass in our DFT code, once with HSE06 and twice with dielectric-dependent PBE0, 6 runs (114 atoms): 409 to 640 s each on 16 vCPUs (AMD EPYC).", "melt and quench of the insulator on the channel with PET-MAD, 10 runs (296 atoms): 1,260 to 3,901 s each on 16 vCPUs (AMD EPYC).", "r²SCAN relaxation of the stack in our DFT code, 10 runs (296 atoms): 622 to 1,046 s each on 16 vCPUs (AMD EPYC, Intel Xeon)."]}